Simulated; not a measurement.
{"formula": "Pu3O4Te", "space_group": "P4/mmm", "property": "band gap", "method": {"name": "HSE06, without phonons or spin–orbit coupling", "program": "dft", "known_error": "We have no test on such magnets, and in our tests on four magnetic dioxides of actinides HSE06 missed the measured gap by 0.3 eV on average."}, "notes": ["The least direct gap is taken within one spin.", "HSE06 with spin–orbit coupling isn't set up here for magnets.", "Spin–orbit coupling, which is left out, splits a partly filled f shell, and may change this gap markedly.", "The remaining notes are on the crystal's structure and ground state.", "A partly filled 5f shell has several states in r²SCAN, and a calculation can end in one that is up to 0.1 eV per atom above the lowest, with another gap and another ranking of the magnetic orders. In our tests, r²SCAN's volumes for metals with moments on plutonium ran from 6% too small to 10% too large.", "The ground state's moments on plutonium are the spins alone, without the orbital moments that spin–orbit coupling brings. The real moments on plutonium, and their order, may be quite different, and in many such metals they vanish.", "DFT can miss strong correlation in the 5f bands of plutonium, so the real states at the Fermi level may be quite different.", "Without a U, r²SCAN can turn an insulating oxide or halide with moments into a metal.", "r²SCAN can give a metal moments that are too large, or that the real one lacks, and can choose the wrong order."], "caution": "The crystal's structure or ground state is in some doubt; see the notes after the results.", "values": {"band_gap_eV": 0.32, "gap_type": "indirect", "valence_top_at": "Z", "conduction_bottom_at": "R", "least_direct_gap_eV": 0.45, "least_direct_gap_at": "X", "band_gap_with_spin_orbit_eV": null}, "structure": {"cell": {"a": 3.94, "c": 9.089}, "sites": [["Pu", "1a", 0, 0, 0], ["Pu", "2h", 0.5, 0.5, 0.2773], ["O", "4i", 0, 0.5, 0.1515], ["Te", "1b", 0, 0, 0.5]], "relaxed_in": "r²SCAN", "starting_structure": "a calculated one from the Alexandria database"}, "ground_state": {"method": "r²SCAN", "program": "dft", "energy_above_hull_meV_per_atom": 0, "band_gap_eV": 0.0, "band_gap_with_spin_orbit_eV": 0.0, "magnetic_order": "ferromagnetic", "kind_of_order_is_decided_in_this_method": false}, "notes_on_the_results": {"notes": ["Both edges belong to the majority spin.", "The remaining notes are on the crystal's structure and ground state.", "The magnetic order is undecided, since an order that lay near or below parallel spins in rougher runs has no final run on this structure.", "A distortion to a lower symmetry strains the crystal by up to 0.7% and shifts atoms by up to 0.08 Å, which is averaged out in the structure that is given.", "Spin–orbit coupling takes the ground state's density of states at the Fermi level from 0.77 to 0.59 per eV per atom. So large a change may come from a sharp peak, and is then unreliable."]}, "run_times": {"this_property": ["HSE06 single point with band energies, 4 runs (8 atoms, 147 k-points, spin-polarised): from 20 min (bands at 2 k-points) to 33 min (bands at 15 k-points) on 16 vCPUs, summing to 1.9 h.", "PBEsol+U single point, 2 runs (8 atoms, 18 k-points, spin-polarised): 22 s to 1.9 min each on 4 vCPUs (Intel Xeon).", "PBEsol+U search for the lowest filling of the orbitals (8 atoms, 18 k-points, spin-polarised, light settings): 6.0 min on 4 vCPUs (Intel Xeon).", "Together these used 32 vCPU-hours."]}}